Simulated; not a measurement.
{"material": "amorphous Al₀.₆Er₀.₄O₁.₅ on GaN", "family": "amorphous insulators on GaN and silicon carbide", "design": {"channel": "GaN", "host": "Al", "guest": "Er", "share": 0.4, "nitrogen": 0}, "what": "one periodic stack of amorphous Al₀.₆Er₀.₄O₁.₅ and GaN(0001), with two interfaces", "formula": "Al29Er19Ga120H18N120O81", "method": "Quenched from the melt with the learned potential PET-MAD, and partly relaxed in r²SCAN (our DFT code) with the channel's inner planes held. The barriers use this stack's line-up, HSE06 edges for the channel, and dielectric-dependent PBE0 edges for the vibrating glass. The channel is two mirrored halves, whose backs are capped with hydrogen and face each other across a gap.", "check_against_measurements": {"summary": "Barriers for holes were compared with 18 photoemission values from three groups, mostly of simple oxides on GaN. A change of insulator within one group's values was 0.63 eV off, against 1.03 eV for predicting no change, but among the metal oxides alone it was hardly better than predicting no change. Barriers for electrons failed the same check (1.6 eV off, no better than no change), and oxynitrides, the interface's own dipole and the other properties are unchecked.", "properties": {"barrier for holes": {"bar": "missed, with an error in a change of 0.63 eV, where 0.5 was allowed and predicting no change gives 1.03", "least_change_taken_as_resolved": "0.65 eV"}}, "failed": {"barrier for electrons": "an error in a change of 1.63 eV, against a bar of 0.50 and 1.60 for predicting no change"}}, "known_limit": "Against 12 measured cases on GaN and SiC, ten of this method's conduction edges were within about 0.8 eV, as often high as low. MgO's was about 3 eV too low, and that of an oxide of Al and Ti 1.5 eV too high. So a change in the barrier for electrons between insulators was no better than predicting none. Where our DFT code holds a lanthanide's 4f shell in the core, it uses pslibrary's PAW files with an added f projector. That projector was set by agreement with VASP, so a repeat in VASP isn't wholly independent.", "caveats": ["The learned potential treated Er as Y. DFT has Er with its 4f shell in the core, so the edges leave out any 4f levels.", "By our own rule, a cell is partly crystallised if its cations' strongest Bragg peak is over half a perfect crystal's. Glassy ones have 0.15 to 0.4 of it, and some lie between.", "The hybrid's gaps of these glasses can miss those of real films by about 2 eV either way. Silica's is 9.9 eV against a measured 8.9 (Afanas'ev and Stesmans, 2000), and MgO's barriers on GaN are 2.3 eV for holes and 0.1 for electrons, against a measured 1.2 and 2.8 (Supardan and colleagues, 2019)."], "against_photoemission": "This very pair wasn't compared. In the check's Al₂O₃ on GaN, the insulator's conduction edge over the channel's valence edge is 0.13 eV above the median of 3 series of measurements (whose values span 0.8 eV), and the barrier for holes is within 0.1 eV of the median of 2 series of measurements (whose values span 0.8 eV). In the check's Al₀.₆₄Ti₀.₃₆O₁.₆₈ on GaN, the insulator's conduction edge over the channel's valence edge is 1.55 eV above one group's measured value, and the barrier for holes is 0.66 eV above one group's measured value. This design may miss by another amount.", "quench_ps": 13.8, "partly_crystallised": false, "strongest_bragg_peak_of_the_cations": 0.17, "barriers_ev": {"electrons": 1.958, "holes": 1.432}, "r2scan_gap_at_one_k_point_ev": 2.379, "largest_force_left_ev_angstrom": 0.112, "structure_from_learned_potential": {"lattice_angstrom": [[9.567, 5.524, 0.0], [-9.567, 5.524, 0.0], [0.0, 0.0, 46.664]], "sites_fractional": [["Ga", 0.0074, 0.5068, 0.5993], ["Ga", 0.1707, 0.8319, 0.6003], ["Ga", 0.0112, 0.0046, 0.6013], ["Ga", 0.17, 0.3346, 0.5999], ["Ga", 0.3373, 0.6693, 0.6014], ["Ga", 0.3386, 0.1688, 0.5978], ["Ga", 0.5039, 0.5031, 0.6032], ["Ga", 0.6714, 0.8425, 0.6043], ["Ga", 0.4993, 0.0, 0.6007], ["Ga", 0.6747, 0.339, 0.601], ["Ga", 0.8349, 0.6685, 0.6008], ["Ga", 0.8398, 0.1716, 0.6008], ["N", 0.1742, 0.6678, 0.5861], ["N", 0.335, 0.9991, 0.5863], ["N", 0.1712, 0.1696, 0.5857], ["N", 0.3377, 0.5037, 0.5881], ["N", 0.5044, 0.8352, 0.5882], ["N", 0.5083, 0.3394, 0.5875], ["N", 0.6682, 0.6743, 0.5889], ["N", 0.8399, 0.003, 0.5894], ["N", 0.6689, 0.1671, 0.588], ["N", 0.8384, 0.5038, 0.5868], ["N", 0.0036, 0.835, 0.5874], ["N", 0.0039, 0.3367, 0.5869], ["Ga", 0.1679, 0.6668, 0.5449], ["Ga", 0.3333, 0.9993, 0.5449], ["Ga", 0.1666, 0.1667, 0.5448], ["Ga", 0.3343, 0.5008, 0.546], ["Ga", 0.5008, 0.8332, 0.546], ["Ga", 0.5017, 0.3352, 0.5456], ["Ga", 0.6664, 0.6679, 0.5466], ["Ga", 0.8338, 0.9996, 0.5463], ["Ga", 0.6667, 0.1668, 0.5458], ["Ga", 0.8338, 0.5006, 0.5452], ["Ga", 0.0003, 0.8335, 0.5457], ["Ga", 0.0006, 0.3337, 0.5452], ["N", 0.0, 0.5, 0.5319], ["N", 0.1667, 0.8333, 0.5319], ["N", 0.0, 0.0, 0.5319], ["N", 0.1667, 0.3333, 0.5319], ["N", 0.3333, 0.6667, 0.5319], ["N", 0.3333, 0.1667, 0.5319], ["N", 0.5, 0.5, 0.5319], ["N", 0.6667, 0.8333, 0.5319], ["N", 0.5, 0.0, 0.5319], ["N", 0.6667, 0.3333, 0.5319], ["N", 0.8333, 0.6667, 0.5319], ["N", 0.8333, 0.1667, 0.5319], ["Ga", 0.0, 0.5, 0.49], ["Ga", 0.1667, 0.8333, 0.49], ["Ga", 0.0, 0.0, 0.49], ["Ga", 0.1667, 0.3333, 0.49], ["Ga", 0.3333, 0.6667, 0.49], ["Ga", 0.3333, 0.1667, 0.49], ["Ga", 0.5, 0.5, 0.49], ["Ga", 0.6667, 0.8333, 0.49], ["Ga", 0.5, 0.0, 0.49], ["Ga", 0.6667, 0.3333, 0.49], ["Ga", 0.8333, 0.6667, 0.49], ["Ga", 0.8333, 0.1667, 0.49], ["N", 0.1667, 0.6667, 0.4762], ["N", 0.3333, 1.0, 0.4762], ["N", 0.1667, 0.1667, 0.4762], ["N", 0.3333, 0.5, 0.4762], ["N", 0.5, 0.8333, 0.4762], ["N", 0.5, 0.3333, 0.4762], ["N", 0.6667, 0.6667, 0.4762], ["N", 0.8333, 1.0, 0.4762], ["N", 0.6667, 0.1667, 0.4762], ["N", 0.8333, 0.5, 0.4762], ["N", 0.0, 0.8333, 0.4762], ["N", 1.0, 0.3333, 0.4762], ["Ga", 0.1667, 0.6667, 0.4343], ["Ga", 0.3333, 1.0, 0.4343], ["Ga", 0.1667, 0.1667, 0.4343], ["Ga", 0.3333, 0.5, 0.4343], ["Ga", 0.5, 0.8333, 0.4343], ["Ga", 0.5, 0.3333, 0.4343], ["Ga", 0.6667, 0.6667, 0.4343], ["Ga", 0.8333, 1.0, 0.4343], ["Ga", 0.6667, 0.1667, 0.4343], ["Ga", 0.8333, 0.5, 0.4343], ["Ga", 0.0, 0.8333, 0.4343], ["Ga", 1.0, 0.3333, 0.4343], ["N", 0.0, 0.5, 0.4206], ["N", 0.1667, 0.8333, 0.4206], ["N", 0.0, 0.0, 0.4206], ["N", 0.1667, 0.3333, 0.4206], ["N", 0.3333, 0.6667, 0.4206], ["N", 0.3333, 0.1667, 0.4206], ["N", 0.5, 0.5, 0.4206], ["N", 0.6667, 0.8333, 0.4206], ["N", 0.5, 0.0, 0.4206], ["N", 0.6667, 0.3333, 0.4206], ["N", 0.8333, 0.6667, 0.4206], ["N", 0.8333, 0.1667, 0.4206], ["Ga", 0.0, 0.5, 0.3786], ["Ga", 0.1667, 0.8333, 0.3786], ["Ga", 0.0, 0.0, 0.3786], ["Ga", 0.1667, 0.3333, 0.3786], ["Ga", 0.3333, 0.6667, 0.3786], ["Ga", 0.3333, 0.1667, 0.3786], ["Ga", 0.5, 0.5, 0.3786], ["Ga", 0.6667, 0.8333, 0.3786], ["Ga", 0.5, 0.0, 0.3786], ["Ga", 0.6667, 0.3333, 0.3786], ["Ga", 0.8333, 0.6667, 0.3786], ["Ga", 0.8333, 0.1667, 0.3786], ["N", 0.1667, 0.6667, 0.3649], ["N", 0.3333, 1.0, 0.3649], ["N", 0.1667, 0.1667, 0.3649], ["N", 0.3333, 0.5, 0.3649], ["N", 0.5, 0.8333, 0.3649], ["N", 0.5, 0.3333, 0.3649], ["N", 0.6667, 0.6667, 0.3649], ["N", 0.8333, 1.0, 0.3649], ["N", 0.6667, 0.1667, 0.3649], ["N", 0.8333, 0.5, 0.3649], ["N", 0.0, 0.8333, 0.3649], ["N", 1.0, 0.3333, 0.3649], ["H", 0.3333, 1.0, 0.3431], ["H", 0.1667, 0.1667, 0.3431], ["H", 0.3333, 0.5, 0.3431], ["H", 0.5, 0.8333, 0.3431], ["H", 0.6667, 0.6667, 0.3431], ["H", 0.6667, 0.1667, 0.3431], ["H", 0.8333, 0.5, 0.3431], ["H", 0.0, 0.8333, 0.3431], ["H", 1.0, 0.3333, 0.3431], ["Ga", 0.994, 0.4999, 0.0016], ["Ga", 0.1638, 0.8333, 0.0017], ["Ga", 0.9959, 0.0049, 0.9953], ["Ga", 0.1606, 0.3321, 0.0001], ["Ga", 0.329, 0.6677, 0.0016], ["Ga", 0.3297, 0.1661, 0.0027], ["Ga", 0.4941, 0.4974, 0.9992], ["Ga", 0.6607, 0.8302, 0.9973], ["Ga", 0.498, 0.0017, 0.0038], ["Ga", 0.6697, 0.3393, 0.9982], ["Ga", 0.8353, 0.6748, 0.997], ["Ga", 0.826, 0.163, 0.0015], ["N", 0.1625, 0.6665, 0.0148], ["N", 0.3296, 0.9983, 0.0154], ["N", 0.1623, 0.1677, 0.0133], ["N", 0.3283, 0.4991, 0.0137], ["N", 0.4965, 0.832, 0.0142], ["N", 0.5003, 0.3346, 0.0133], ["N", 0.6622, 0.6653, 0.0117], ["N", 0.8277, 0.9958, 0.013], ["N", 0.665, 0.1716, 0.0143], ["N", 0.8306, 0.5065, 0.0135], ["N", 0.0011, 0.842, 0.0125], ["N", 0.994, 0.3313, 0.0137], ["Ga", 0.1664, 0.6668, 0.0563], ["Ga", 0.3325, 0.9994, 0.0567], ["Ga", 0.1648, 0.166, 0.0553], ["Ga", 0.333, 0.4995, 0.0556], ["Ga", 0.5005, 0.8326, 0.0559], ["Ga", 0.5012, 0.3342, 0.0553], ["Ga", 0.6666, 0.6668, 0.0544], ["Ga", 0.833, 0.9985, 0.0548], ["Ga", 0.6673, 0.1685, 0.0561], ["Ga", 0.8324, 0.5014, 0.0552], ["Ga", 0.9996, 0.835, 0.0547], ["Ga", 0.9995, 0.3331, 0.0558], ["N", 0.0, 0.5, 0.0694], ["N", 0.1667, 0.8333, 0.0694], ["N", 0.0, 0.0, 0.0694], ["N", 0.1667, 0.3333, 0.0694], ["N", 0.3333, 0.6667, 0.0694], ["N", 0.3333, 0.1667, 0.0694], ["N", 0.5, 0.5, 0.0694], ["N", 0.6667, 0.8333, 0.0694], ["N", 0.5, 0.0, 0.0694], ["N", 0.6667, 0.3333, 0.0694], ["N", 0.8333, 0.6667, 0.0694], ["N", 0.8333, 0.1667, 0.0694], ["Ga", 0.0, 0.5, 0.1113], ["Ga", 0.1667, 0.8333, 0.1113], ["Ga", 0.0, 0.0, 0.1113], ["Ga", 0.1667, 0.3333, 0.1113], ["Ga", 0.3333, 0.6667, 0.1113], ["Ga", 0.3333, 0.1667, 0.1113], ["Ga", 0.5, 0.5, 0.1113], ["Ga", 0.6667, 0.8333, 0.1113], ["Ga", 0.5, 0.0, 0.1113], ["Ga", 0.6667, 0.3333, 0.1113], ["Ga", 0.8333, 0.6667, 0.1113], ["Ga", 0.8333, 0.1667, 0.1113], ["N", 0.1667, 0.6667, 0.125], ["N", 0.3333, 1.0, 0.125], ["N", 0.1667, 0.1667, 0.125], ["N", 0.3333, 0.5, 0.125], ["N", 0.5, 0.8333, 0.125], ["N", 0.5, 0.3333, 0.125], ["N", 0.6667, 0.6667, 0.125], ["N", 0.8333, 1.0, 0.125], ["N", 0.6667, 0.1667, 0.125], ["N", 0.8333, 0.5, 0.125], ["N", 0.0, 0.8333, 0.125], ["N", 1.0, 0.3333, 0.125], ["Ga", 0.1667, 0.6667, 0.167], ["Ga", 0.3333, 1.0, 0.167], ["Ga", 0.1667, 0.1667, 0.167], ["Ga", 0.3333, 0.5, 0.167], ["Ga", 0.5, 0.8333, 0.167], ["Ga", 0.5, 0.3333, 0.167], ["Ga", 0.6667, 0.6667, 0.167], ["Ga", 0.8333, 1.0, 0.167], ["Ga", 0.6667, 0.1667, 0.167], ["Ga", 0.8333, 0.5, 0.167], ["Ga", 0.0, 0.8333, 0.167], ["Ga", 1.0, 0.3333, 0.167], ["N", 0.0, 0.5, 0.1807], ["N", 0.1667, 0.8333, 0.1807], ["N", 0.0, 0.0, 0.1807], ["N", 0.1667, 0.3333, 0.1807], ["N", 0.3333, 0.6667, 0.1807], ["N", 0.3333, 0.1667, 0.1807], ["N", 0.5, 0.5, 0.1807], ["N", 0.6667, 0.8333, 0.1807], ["N", 0.5, 0.0, 0.1807], ["N", 0.6667, 0.3333, 0.1807], ["N", 0.8333, 0.6667, 0.1807], ["N", 0.8333, 0.1667, 0.1807], ["Ga", 0.0, 0.5, 0.2226], ["Ga", 0.1667, 0.8333, 0.2226], ["Ga", 0.0, 0.0, 0.2226], ["Ga", 0.1667, 0.3333, 0.2226], ["Ga", 0.3333, 0.6667, 0.2226], ["Ga", 0.3333, 0.1667, 0.2226], ["Ga", 0.5, 0.5, 0.2226], ["Ga", 0.6667, 0.8333, 0.2226], ["Ga", 0.5, 0.0, 0.2226], ["Ga", 0.6667, 0.3333, 0.2226], ["Ga", 0.8333, 0.6667, 0.2226], ["Ga", 0.8333, 0.1667, 0.2226], ["N", 0.1667, 0.6667, 0.2363], ["N", 0.3333, 1.0, 0.2363], ["N", 0.1667, 0.1667, 0.2363], ["N", 0.3333, 0.5, 0.2363], ["N", 0.5, 0.8333, 0.2363], ["N", 0.5, 0.3333, 0.2363], ["N", 0.6667, 0.6667, 0.2363], ["N", 0.8333, 1.0, 0.2363], ["N", 0.6667, 0.1667, 0.2363], ["N", 0.8333, 0.5, 0.2363], ["N", 0.0, 0.8333, 0.2363], ["N", 1.0, 0.3333, 0.2363], ["H", 0.3333, 1.0, 0.2582], ["H", 0.1667, 0.1667, 0.2582], ["H", 0.3333, 0.5, 0.2582], ["H", 0.5, 0.8333, 0.2582], ["H", 0.6667, 0.6667, 0.2582], ["H", 0.6667, 0.1667, 0.2582], ["H", 0.8333, 0.5, 0.2582], ["H", 0.0, 0.8333, 0.2582], ["H", 1.0, 0.3333, 0.2582], ["Er", 0.6719, 0.5528, 0.6749], ["O", 0.4861, 0.8414, 0.6968], ["Er", 0.5597, 0.7614, 0.9019], ["O", 0.6021, 0.3398, 0.6982], ["Er", 0.0013, 0.8197, 0.6637], ["O", 0.542, 0.9858, 0.7536], ["O", 0.3392, 0.1641, 0.6369], ["O", 0.3515, 0.552, 0.9122], ["O", 0.2923, 0.8114, 0.7431], ["O", 0.8881, 0.492, 0.8638], ["O", 0.0305, 0.8868, 0.9014], ["O", 0.0554, 0.0183, 0.6403], ["Al", 0.3687, 0.449, 0.8856], ["O", 0.6374, 0.3089, 0.8997], ["O", 0.0382, 0.5687, 0.7391], ["Al", 0.3421, 0.9958, 0.9501], ["Er", 0.9023, 0.9164, 0.7227], ["Al", 0.1548, 0.6588, 0.9477], ["O", 0.6866, 0.7996, 0.7389], ["Al", 0.8803, 0.7689, 0.9245], ["O", 0.3395, 0.6859, 0.6436], ["O", 0.397, 0.0531, 0.7038], ["O", 0.0976, 0.6255, 0.9129], ["O", 0.301, 0.5213, 0.7953], ["O", 0.8861, 0.3952, 0.6905], ["Al", 0.646, 0.0024, 0.9486], ["O", 0.8534, 0.1976, 0.6408], ["Al", 0.8937, 0.1125, 0.7851], ["O", 0.0504, 0.8367, 0.7417], ["O", 0.6843, 0.359, 0.9588], ["O", 0.8173, 0.7399, 0.7892], ["O", 0.366, 0.85, 0.8051], ["Al", 0.3172, 0.7817, 0.8413], ["Al", 0.1011, 0.2288, 0.7477], ["O", 0.5008, 0.0114, 0.9636], ["O", 0.9144, 0.0821, 0.7503], ["Al", 0.6697, 0.7322, 0.7735], ["O", 0.5809, 0.2471, 0.7902], ["O", 0.0006, 0.52, 0.9626], ["O", 0.7908, 0.0118, 0.8683], ["Al", 0.7754, 0.057, 0.667], ["O", 0.6818, 0.1344, 0.685], ["O", 0.6577, 0.8932, 0.6447], ["O", 0.1543, 0.7877, 0.638], ["Al", 0.9018, 0.9227, 0.8769], ["O", 0.8623, 0.7298, 0.9601], ["O", 0.8376, 0.6085, 0.9071], ["Al", 0.432, 0.8161, 0.7726], ["O", 0.0666, 0.3559, 0.7342], ["O", 0.1067, 0.966, 0.7984], ["O", 0.4156, 0.6708, 0.7482], ["Al", 0.3073, 0.4924, 0.9473], ["O", 0.2824, 0.2543, 0.6852], ["Al", 0.1226, 0.7422, 0.7278], ["O", 0.067, 0.2613, 0.7868], ["O", 0.9278, 0.4641, 0.8041], ["Al", 0.9896, 0.462, 0.8395], ["O", 0.7484, 0.1241, 0.7934], ["Er", 0.4785, 0.5854, 0.8284], ["Er", 0.2277, 0.0764, 0.8836], ["Al", 0.7239, 0.2823, 0.7079], ["O", 0.3727, 0.0609, 0.9153], ["O", 0.0135, 0.5042, 0.6393], ["O", 0.881, 0.0161, 0.686], ["O", 0.9444, 0.2492, 0.9115], ["Er", 0.0888, 0.475, 0.7761], ["Er", 0.8613, 0.4322, 0.9245], ["O", 0.8097, 0.1538, 0.9606], ["Al", 0.1566, 0.9843, 0.7623], ["O", 0.0477, 0.1093, 0.8724], ["O", 0.3346, 0.1395, 0.9641], ["O", 0.3496, 0.2972, 0.9009], ["O", 0.2965, 0.3537, 0.7478], ["Al", 0.8623, 0.3559, 0.6533], ["O", 0.7409, 0.2854, 0.744], ["Al", 0.5331, 0.7308, 0.7183], ["Er", 0.5377, 0.0882, 0.8855], ["Er", 0.6918, 0.4916, 0.8712], ["O", 0.5575, 0.0834, 0.8409], ["O", 0.575, 0.7925, 0.7948], ["O", 0.2778, 0.8971, 0.8621], ["Er", 0.4983, 0.1636, 0.6645], ["O", 0.182, 0.3163, 0.6386], ["O", 0.296, 0.1645, 0.8408], ["Al", 0.1996, 0.1771, 0.6525], ["O", 0.4704, 0.7741, 0.8543], ["Al", 0.9344, 0.1828, 0.8768], ["O", 0.1205, 0.7371, 0.6899], ["O", 0.9191, 0.8199, 0.8489], ["Al", 0.159, 0.6534, 0.6602], ["O", 0.7015, 0.3427, 0.641], ["O", 0.2033, 0.8308, 0.961], ["O", 0.1511, 0.6263, 0.8427], ["Al", 0.9812, 0.1953, 0.9451], ["O", 0.1747, 0.534, 0.6853], ["O", 0.138, 0.096, 0.7363], ["Er", 0.4873, 0.306, 0.9361], ["O", 0.9893, 0.3042, 0.8484], ["O", 0.4745, 0.9816, 0.6405], ["Al", 0.4313, 0.938, 0.7222], ["Al", 0.4862, 0.8456, 0.6576], ["O", 0.5132, 0.5937, 0.6972], ["O", 0.8874, 0.0048, 0.8132], ["Al", 0.649, 0.1597, 0.7696], ["Er", 0.6611, 0.9695, 0.829], ["O", 0.2953, 0.637, 0.9615], ["Er", 0.325, 0.4706, 0.6713], ["O", 0.1445, 0.3437, 0.9588], ["O", 0.4445, 0.4657, 0.9601], ["O", 0.8422, 0.7255, 0.6957], ["Er", 0.052, 0.7141, 0.8766], ["O", 0.6333, 0.8448, 0.9589], ["O", 0.6264, 0.4963, 0.828], ["O", 0.546, 0.5769, 0.8767], ["O", 0.5985, 0.9741, 0.9127], ["O", 0.2965, 0.4255, 0.8516], ["Al", 0.0426, 0.463, 0.7111], ["Al", 0.9357, 0.8732, 0.8125], ["Er", 0.3733, 0.2237, 0.7266], ["Er", 0.3854, 0.0766, 0.8116], ["O", 0.3375, 0.0839, 0.7645], ["O", 0.503, 0.5065, 0.6421], ["O", 0.5584, 0.5464, 0.774], ["Er", 0.7217, 0.4725, 0.7915], ["Al", 0.3892, 0.512, 0.7647], ["O", 0.778, 0.823, 0.9047], ["Er", 0.1488, 0.2363, 0.8298], ["O", 0.8283, 0.665, 0.6396], ["O", 0.9963, 0.0557, 0.9578]]}, "structure_after_r2scan": {"lattice_angstrom": [[9.567, 5.524, 0.0], [-9.567, 5.524, 0.0], [0.0, 0.0, 46.664]], "sites_fractional": [["Ga", 0.0062, 0.5031, 0.5997], ["Ga", 0.1692, 0.8279, 0.6011], ["Ga", 0.0115, 0.0006, 0.6021], ["Ga", 0.1697, 0.3309, 0.6006], ["Ga", 0.3363, 0.6662, 0.6018], ["Ga", 0.3391, 0.1661, 0.5986], ["Ga", 0.5036, 0.5005, 0.6037], ["Ga", 0.6706, 0.8395, 0.6046], ["Ga", 0.4982, 0.9967, 0.6015], ["Ga", 0.6739, 0.3354, 0.6016], ["Ga", 0.8334, 0.6646, 0.6014], ["Ga", 0.839, 0.1676, 0.6014], ["N", 0.1731, 0.6645, 0.5864], ["N", 0.334, 0.9958, 0.5868], ["N", 0.1712, 0.1662, 0.5862], ["N", 0.337, 0.5008, 0.5884], ["N", 0.5035, 0.8326, 0.5885], ["N", 0.5081, 0.3368, 0.5878], ["N", 0.6677, 0.6717, 0.5892], ["N", 0.8402, 0.0001, 0.5898], ["N", 0.6683, 0.1637, 0.5883], ["N", 0.8375, 0.5005, 0.5871], ["N", 0.0025, 0.8313, 0.5878], ["N", 0.0035, 0.3331, 0.5873], ["Ga", 0.1678, 0.6665, 0.5452], ["Ga", 0.3332, 0.9989, 0.5454], ["Ga", 0.1667, 0.1663, 0.5451], ["Ga", 0.3342, 0.5004, 0.5463], ["Ga", 0.5006, 0.833, 0.5462], ["Ga", 0.5018, 0.3349, 0.5459], ["Ga", 0.6664, 0.6677, 0.5468], ["Ga", 0.8341, 0.9993, 0.5466], ["Ga", 0.6666, 0.1663, 0.5461], ["Ga", 0.8336, 0.5002, 0.5455], ["Ga", 0.0003, 0.8331, 0.546], ["Ga", 0.0006, 0.3333, 0.5456], ["N", 0.0, 0.5, 0.5319], ["N", 0.1667, 0.8333, 0.5319], ["N", 0.0, 0.0, 0.5319], ["N", 0.1667, 0.3333, 0.5319], ["N", 0.3333, 0.6667, 0.5319], ["N", 0.3333, 0.1667, 0.5319], ["N", 0.5, 0.5, 0.5319], ["N", 0.6667, 0.8333, 0.5319], ["N", 0.5, 0.0, 0.5319], ["N", 0.6667, 0.3333, 0.5319], ["N", 0.8333, 0.6667, 0.5319], ["N", 0.8333, 0.1667, 0.5319], ["Ga", 0.0, 0.5, 0.49], ["Ga", 0.1667, 0.8333, 0.49], ["Ga", 0.0, 0.0, 0.49], ["Ga", 0.1667, 0.3333, 0.49], ["Ga", 0.3333, 0.6667, 0.49], ["Ga", 0.3333, 0.1667, 0.49], ["Ga", 0.5, 0.5, 0.49], ["Ga", 0.6667, 0.8333, 0.49], ["Ga", 0.5, 0.0, 0.49], ["Ga", 0.6667, 0.3333, 0.49], ["Ga", 0.8333, 0.6667, 0.49], ["Ga", 0.8333, 0.1667, 0.49], ["N", 0.1667, 0.6667, 0.4762], ["N", 0.3333, 1.0, 0.4762], ["N", 0.1667, 0.1667, 0.4762], ["N", 0.3333, 0.5, 0.4762], ["N", 0.5, 0.8333, 0.4762], ["N", 0.5, 0.3333, 0.4762], ["N", 0.6667, 0.6667, 0.4762], ["N", 0.8333, 1.0, 0.4762], ["N", 0.6667, 0.1667, 0.4762], ["N", 0.8333, 0.5, 0.4762], ["N", 0.0, 0.8333, 0.4762], ["N", 1.0, 0.3333, 0.4762], ["Ga", 0.1667, 0.6667, 0.4343], ["Ga", 0.3333, 1.0, 0.4343], ["Ga", 0.1667, 0.1667, 0.4343], ["Ga", 0.3333, 0.5, 0.4343], ["Ga", 0.5, 0.8333, 0.4343], ["Ga", 0.5, 0.3333, 0.4343], ["Ga", 0.6667, 0.6667, 0.4343], ["Ga", 0.8333, 1.0, 0.4343], ["Ga", 0.6667, 0.1667, 0.4343], ["Ga", 0.8333, 0.5, 0.4343], ["Ga", 0.0, 0.8333, 0.4343], ["Ga", 1.0, 0.3333, 0.4343], ["N", 0.0, 0.5, 0.4206], ["N", 0.1667, 0.8333, 0.4206], ["N", 0.0, 0.0, 0.4206], ["N", 0.1667, 0.3333, 0.4206], ["N", 0.3333, 0.6667, 0.4206], ["N", 0.3333, 0.1667, 0.4206], ["N", 0.5, 0.5, 0.4206], ["N", 0.6667, 0.8333, 0.4206], ["N", 0.5, 0.0, 0.4206], ["N", 0.6667, 0.3333, 0.4206], ["N", 0.8333, 0.6667, 0.4206], ["N", 0.8333, 0.1667, 0.4206], ["Ga", 0.0, 0.5, 0.3786], ["Ga", 0.1667, 0.8333, 0.3786], ["Ga", 0.0, 0.0, 0.3786], ["Ga", 0.1667, 0.3333, 0.3786], ["Ga", 0.3333, 0.6667, 0.3786], ["Ga", 0.3333, 0.1667, 0.3786], ["Ga", 0.5, 0.5, 0.3786], ["Ga", 0.6667, 0.8333, 0.3786], ["Ga", 0.5, 0.0, 0.3786], ["Ga", 0.6667, 0.3333, 0.3786], ["Ga", 0.8333, 0.6667, 0.3786], ["Ga", 0.8333, 0.1667, 0.3786], ["N", 0.1667, 0.6667, 0.3649], ["N", 0.3333, 1.0, 0.3649], ["N", 0.1667, 0.1667, 0.3649], ["N", 0.3333, 0.5, 0.3649], ["N", 0.5, 0.8333, 0.3649], ["N", 0.5, 0.3333, 0.3649], ["N", 0.6667, 0.6667, 0.3649], ["N", 0.8333, 1.0, 0.3649], ["N", 0.6667, 0.1667, 0.3649], ["N", 0.8333, 0.5, 0.3649], ["N", 0.0, 0.8333, 0.3649], ["N", 1.0, 0.3333, 0.3649], ["H", 0.3333, 1.0, 0.3431], ["H", 0.1667, 0.1667, 0.3431], ["H", 0.3333, 0.5, 0.3431], ["H", 0.5, 0.8333, 0.3431], ["H", 0.6667, 0.6667, 0.3431], ["H", 0.6667, 0.1667, 0.3431], ["H", 0.8333, 0.5, 0.3431], ["H", 0.0, 0.8333, 0.3431], ["H", 1.0, 0.3333, 0.3431], ["Ga", 0.9929, 0.4992, 0.0014], ["Ga", 0.1639, 0.8333, 0.0015], ["Ga", 0.9954, 0.0043, 0.9955], ["Ga", 0.1602, 0.3317, 0.9997], ["Ga", 0.3285, 0.6669, 0.0013], ["Ga", 0.3301, 0.1661, 0.0023], ["Ga", 0.4935, 0.4962, 0.9988], ["Ga", 0.6609, 0.8302, 0.9974], ["Ga", 0.498, 0.0014, 0.0032], ["Ga", 0.6693, 0.3399, 0.9977], ["Ga", 0.8347, 0.6748, 0.9969], ["Ga", 0.825, 0.1622, 0.0009], ["N", 0.1621, 0.6661, 0.0146], ["N", 0.3299, 0.9983, 0.0152], ["N", 0.1629, 0.1678, 0.0131], ["N", 0.328, 0.4986, 0.0134], ["N", 0.4957, 0.8317, 0.0141], ["N", 0.5, 0.3343, 0.0132], ["N", 0.6615, 0.6645, 0.0116], ["N", 0.8276, 0.9961, 0.0131], ["N", 0.6647, 0.1717, 0.014], ["N", 0.8303, 0.5065, 0.0134], ["N", 0.0012, 0.8415, 0.0125], ["N", 0.9935, 0.3307, 0.0134], ["Ga", 0.1663, 0.6668, 0.0561], ["Ga", 0.3326, 0.9994, 0.0565], ["Ga", 0.1649, 0.1661, 0.0551], ["Ga", 0.3329, 0.4994, 0.0554], ["Ga", 0.5002, 0.8327, 0.0557], ["Ga", 0.5011, 0.3342, 0.0552], ["Ga", 0.6663, 0.6666, 0.0543], ["Ga", 0.8329, 0.9987, 0.0548], ["Ga", 0.6672, 0.1686, 0.0558], ["Ga", 0.8322, 0.5014, 0.0551], ["Ga", 0.9996, 0.835, 0.0547], ["Ga", 0.9993, 0.3328, 0.0556], ["N", 0.0, 0.5, 0.0694], ["N", 0.1667, 0.8333, 0.0694], ["N", 0.0, 0.0, 0.0694], ["N", 0.1667, 0.3333, 0.0694], ["N", 0.3333, 0.6667, 0.0694], ["N", 0.3333, 0.1667, 0.0694], ["N", 0.5, 0.5, 0.0694], ["N", 0.6667, 0.8333, 0.0694], ["N", 0.5, 0.0, 0.0694], ["N", 0.6667, 0.3333, 0.0694], ["N", 0.8333, 0.6667, 0.0694], ["N", 0.8333, 0.1667, 0.0694], ["Ga", 0.0, 0.5, 0.1113], ["Ga", 0.1667, 0.8333, 0.1113], ["Ga", 0.0, 0.0, 0.1113], ["Ga", 0.1667, 0.3333, 0.1113], ["Ga", 0.3333, 0.6667, 0.1113], ["Ga", 0.3333, 0.1667, 0.1113], ["Ga", 0.5, 0.5, 0.1113], ["Ga", 0.6667, 0.8333, 0.1113], ["Ga", 0.5, 0.0, 0.1113], ["Ga", 0.6667, 0.3333, 0.1113], ["Ga", 0.8333, 0.6667, 0.1113], ["Ga", 0.8333, 0.1667, 0.1113], ["N", 0.1667, 0.6667, 0.125], ["N", 0.3333, 1.0, 0.125], ["N", 0.1667, 0.1667, 0.125], ["N", 0.3333, 0.5, 0.125], ["N", 0.5, 0.8333, 0.125], ["N", 0.5, 0.3333, 0.125], ["N", 0.6667, 0.6667, 0.125], ["N", 0.8333, 1.0, 0.125], ["N", 0.6667, 0.1667, 0.125], ["N", 0.8333, 0.5, 0.125], ["N", 0.0, 0.8333, 0.125], ["N", 1.0, 0.3333, 0.125], ["Ga", 0.1667, 0.6667, 0.167], ["Ga", 0.3333, 1.0, 0.167], ["Ga", 0.1667, 0.1667, 0.167], ["Ga", 0.3333, 0.5, 0.167], ["Ga", 0.5, 0.8333, 0.167], ["Ga", 0.5, 0.3333, 0.167], ["Ga", 0.6667, 0.6667, 0.167], ["Ga", 0.8333, 1.0, 0.167], ["Ga", 0.6667, 0.1667, 0.167], ["Ga", 0.8333, 0.5, 0.167], ["Ga", 0.0, 0.8333, 0.167], ["Ga", 1.0, 0.3333, 0.167], ["N", 0.0, 0.5, 0.1807], ["N", 0.1667, 0.8333, 0.1807], ["N", 0.0, 0.0, 0.1807], ["N", 0.1667, 0.3333, 0.1807], ["N", 0.3333, 0.6667, 0.1807], ["N", 0.3333, 0.1667, 0.1807], ["N", 0.5, 0.5, 0.1807], ["N", 0.6667, 0.8333, 0.1807], ["N", 0.5, 0.0, 0.1807], ["N", 0.6667, 0.3333, 0.1807], ["N", 0.8333, 0.6667, 0.1807], ["N", 0.8333, 0.1667, 0.1807], ["Ga", 0.0, 0.5, 0.2226], ["Ga", 0.1667, 0.8333, 0.2226], ["Ga", 0.0, 0.0, 0.2226], ["Ga", 0.1667, 0.3333, 0.2226], ["Ga", 0.3333, 0.6667, 0.2226], ["Ga", 0.3333, 0.1667, 0.2226], ["Ga", 0.5, 0.5, 0.2226], ["Ga", 0.6667, 0.8333, 0.2226], ["Ga", 0.5, 0.0, 0.2226], ["Ga", 0.6667, 0.3333, 0.2226], ["Ga", 0.8333, 0.6667, 0.2226], ["Ga", 0.8333, 0.1667, 0.2226], ["N", 0.1667, 0.6667, 0.2363], ["N", 0.3333, 1.0, 0.2363], ["N", 0.1667, 0.1667, 0.2363], ["N", 0.3333, 0.5, 0.2363], ["N", 0.5, 0.8333, 0.2363], ["N", 0.5, 0.3333, 0.2363], ["N", 0.6667, 0.6667, 0.2363], ["N", 0.8333, 1.0, 0.2363], ["N", 0.6667, 0.1667, 0.2363], ["N", 0.8333, 0.5, 0.2363], ["N", 0.0, 0.8333, 0.2363], ["N", 1.0, 0.3333, 0.2363], ["H", 0.3333, 1.0, 0.2582], ["H", 0.1667, 0.1667, 0.2582], ["H", 0.3333, 0.5, 0.2582], ["H", 0.5, 0.8333, 0.2582], ["H", 0.6667, 0.6667, 0.2582], ["H", 0.6667, 0.1667, 0.2582], ["H", 0.8333, 0.5, 0.2582], ["H", 0.0, 0.8333, 0.2582], ["H", 1.0, 0.3333, 0.2582], ["Er", 0.669, 0.5446, 0.6755], ["O", 0.4865, 0.8334, 0.6975], ["Er", 0.5575, 0.7578, 0.8991], ["O", 0.6025, 0.333, 0.6984], ["Er", 0.9975, 0.8076, 0.6642], ["O", 0.5387, 0.9761, 0.7545], ["O", 0.3444, 0.1622, 0.6377], ["O", 0.3544, 0.5512, 0.9118], ["O", 0.2913, 0.8039, 0.7431], ["O", 0.8854, 0.4902, 0.8647], ["O", 0.0287, 0.8845, 0.9013], ["O", 0.0586, 0.009, 0.6412], ["Al", 0.3687, 0.4449, 0.8854], ["O", 0.636, 0.3048, 0.8997], ["O", 0.0433, 0.557, 0.7398], ["Al", 0.3431, 0.9945, 0.9493], ["Er", 0.8973, 0.9023, 0.7231], ["Al", 0.1522, 0.657, 0.9474], ["O", 0.6847, 0.785, 0.7397], ["Al", 0.8775, 0.7677, 0.9244], ["O", 0.3382, 0.6802, 0.6441], ["O", 0.3982, 0.0476, 0.7043], ["O", 0.0924, 0.6246, 0.9129], ["O", 0.2876, 0.5097, 0.7954], ["O", 0.8861, 0.3852, 0.6912], ["Al", 0.6443, 0.9969, 0.9476], ["O", 0.8532, 0.1899, 0.6415], ["Al", 0.8871, 0.0949, 0.7862], ["O", 0.0463, 0.8236, 0.7414], ["O", 0.6821, 0.361, 0.9583], ["O", 0.8079, 0.7185, 0.7904], ["O", 0.3611, 0.8431, 0.8054], ["Al", 0.3129, 0.7772, 0.8418], ["Al", 0.0957, 0.2125, 0.7486], ["O", 0.5009, 0.009, 0.9629], ["O", 0.9114, 0.0633, 0.7518], ["Al", 0.6636, 0.7194, 0.7747], ["O", 0.5772, 0.2372, 0.791], ["O", 0.9975, 0.5194, 0.9625], ["O", 0.787, 0.0055, 0.8677], ["Al", 0.7746, 0.0491, 0.6677], ["O", 0.6804, 0.1265, 0.6854], ["O", 0.6561, 0.8873, 0.6451], ["O", 0.1496, 0.7782, 0.6386], ["Al", 0.8997, 0.9173, 0.8764], ["O", 0.8622, 0.7294, 0.9601], ["O", 0.8325, 0.6054, 0.9075], ["Al", 0.4226, 0.8047, 0.7727], ["O", 0.0579, 0.3373, 0.735], ["O", 0.0981, 0.9485, 0.7981], ["O", 0.4138, 0.6611, 0.7487], ["Al", 0.3074, 0.4904, 0.9468], ["O", 0.2832, 0.2491, 0.686], ["Al", 0.1203, 0.7296, 0.7282], ["O", 0.0604, 0.245, 0.788], ["O", 0.9208, 0.4556, 0.8049], ["Al", 0.9859, 0.4587, 0.8403], ["O", 0.7451, 0.1134, 0.7944], ["Er", 0.4752, 0.5763, 0.828], ["Er", 0.2254, 0.0703, 0.8827], ["Al", 0.7229, 0.2743, 0.7086], ["O", 0.3719, 0.0602, 0.9145], ["O", 0.0114, 0.4958, 0.6397], ["O", 0.8773, 0.0048, 0.687], ["O", 0.9425, 0.2418, 0.911], ["Er", 0.074, 0.4527, 0.7767], ["Er", 0.8584, 0.4362, 0.9246], ["O", 0.8073, 0.1496, 0.9602], ["Al", 0.1518, 0.9703, 0.7624], ["O", 0.0461, 0.1042, 0.8715], ["O", 0.34, 0.1399, 0.9638], ["O", 0.3473, 0.2915, 0.9004], ["O", 0.2913, 0.3396, 0.7489], ["Al", 0.861, 0.3477, 0.654], ["O", 0.7396, 0.2726, 0.7446], ["Al", 0.5314, 0.72, 0.719], ["Er", 0.5353, 0.0846, 0.8854], ["Er", 0.6892, 0.4867, 0.8719], ["O", 0.5488, 0.07, 0.8412], ["O", 0.569, 0.7796, 0.7962], ["O", 0.2728, 0.8924, 0.8628], ["Er", 0.4999, 0.1584, 0.6655], ["O", 0.1854, 0.3102, 0.6391], ["O", 0.2896, 0.1551, 0.84], ["Al", 0.2016, 0.1703, 0.6533], ["O", 0.4666, 0.7663, 0.8543], ["Al", 0.9311, 0.1766, 0.8763], ["O", 0.115, 0.7236, 0.6902], ["O", 0.9164, 0.8088, 0.8495], ["Al", 0.1569, 0.643, 0.6607], ["O", 0.6999, 0.3336, 0.6415], ["O", 0.2044, 0.8303, 0.9608], ["O", 0.1461, 0.6235, 0.8439], ["Al", 0.9794, 0.1924, 0.9446], ["O", 0.1744, 0.5218, 0.6854], ["O", 0.1352, 0.0828, 0.7359], ["Er", 0.4851, 0.3016, 0.9353], ["O", 0.9887, 0.301, 0.8484], ["O", 0.4736, 0.9771, 0.6413], ["Al", 0.4316, 0.9314, 0.7226], ["Al", 0.4848, 0.8397, 0.6582], ["O", 0.5122, 0.5837, 0.6976], ["O", 0.8715, 0.981, 0.8135], ["Al", 0.6465, 0.1502, 0.7705], ["Er", 0.6538, 0.9578, 0.829], ["O", 0.292, 0.633, 0.9613], ["Er", 0.3263, 0.4618, 0.6717], ["O", 0.1436, 0.3421, 0.9585], ["O", 0.4423, 0.4597, 0.9597], ["O", 0.8384, 0.7155, 0.6958], ["Er", 0.0477, 0.7111, 0.8764], ["O", 0.6337, 0.843, 0.9592], ["O", 0.6179, 0.4831, 0.8295], ["O", 0.5453, 0.5729, 0.8762], ["O", 0.5919, 0.9663, 0.9118], ["O", 0.2962, 0.4212, 0.8515], ["Al", 0.0434, 0.4498, 0.7116], ["Al", 0.929, 0.8569, 0.8126], ["Er", 0.3654, 0.2105, 0.7273], ["Er", 0.3818, 0.0687, 0.8115], ["O", 0.3327, 0.0743, 0.765], ["O", 0.5032, 0.5033, 0.6427], ["O", 0.5466, 0.534, 0.7768], ["Er", 0.7134, 0.4619, 0.7937], ["Al", 0.3795, 0.4999, 0.7655], ["O", 0.7739, 0.8191, 0.9042], ["Er", 0.1492, 0.2359, 0.8306], ["O", 0.8257, 0.6573, 0.6403], ["O", 0.9963, 0.0547, 0.9581]]}, "definitions": "The barrier for holes is the channel's valence edge less the insulator's, and that for electrons is the insulator's conduction edge less the channel's. By our own rule, the glass's valence edge passes over one filled level for every 20 anions, which in oxides usually puts it 0.2 to 0.7 eV under the highest, and with nitrogen can put it further. Its conduction edge passes over up to as many empty levels that are spread over fewer than ten atoms.", "run_times": ["r²SCAN and HSE06 on the channel's crystal in our DFT code (4 atoms): 11 s on 16 vCPUs (Intel Xeon).", "melt, quench and vibrations of the glass with PET-MAD, 6 runs (110 atoms): 2,093 to 2,158 s each on 4 vCPUs (AMD EPYC).", "r²SCAN relaxation of the glass in our DFT code, 6 runs (110 atoms): 193 to 524 s each on 16 vCPUs (AMD EPYC, Intel Xeon).", "levels of the glass in our DFT code, once with HSE06 and twice with dielectric-dependent PBE0, 6 runs (110 atoms): 209 to 415 s each on 16 vCPUs (AMD EPYC, Intel Xeon).", "melt and quench of the insulator on the channel with PET-MAD, 10 runs (297 atoms): 701 to 1,843 s each on 16 vCPUs (AMD EPYC, Intel Xeon).", "r²SCAN relaxation of the stack in our DFT code, 10 runs (387 atoms): 411 to 1,306 s each on 16 vCPUs (Intel Xeon)."]}